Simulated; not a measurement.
{"series": "BH3* + I* → BH2* + HI* on Mo(321)", "what_changes": "the layer that covers the face", "about": "These values are gathered from the members' own records, and the series may have further members that aren't given here. A pair of members is compared in the methods that have both. The methods disagree on it if two put it in opposite orders, each by more than any stated margin, and it's otherwise too close to tell if one is within that margin. Signs are counted likewise. A percentage is null where the mean size is within the margin. Agreement between methods doesn't show that they're right.", "quantities": [{"quantity": "the top above the reactants, in eV", "methods_and_checks": ["Plane-wave PAW DFT. rev-vdW-DF2 made the structures and vibrations, from starts that learned potentials proposed, and r²SCAN+rVV10, optB88-vdW and RPBE are single points on those structures. optB88-vdW is close kin to rev-vdW-DF2, so their agreement shows little. RPBE has no dispersion, so it binds large fragments too weakly, to the slab and to each other. A star marks what is adsorbed. Energies are electronic, with no zero-point energy unless they say so. PET-MAD ran with D3 dispersion. A covered cell keeps its whole layer, and no barrier to getting through that is counted. Against 15 barriers of small molecules on Ru, Rh, Ir and NiAl, derived from measurements (three are those of functionals that match molecular beams, one of them RPBE), the mean absolute error was 0.41 eV (46% of the mean size) in rev-vdW-DF2, 0.50 (55%) in r²SCAN+rVV10, 0.35 (39%) in optB88-vdW and 0.16 (18%) in RPBE. On average rev-vdW-DF2 put the 7 from the gas 0.56 eV (77%) too low, the 5 splittings on the surface 0.29 eV (31%) too low and the 3 recombinations 0.28 eV (22%) too high. In rev-vdW-DF2, 29 differences between them of over 0.2 eV (0.87 on average) were 58% off, and 86% had the right sign. So rev-vdW-DF2 missed our pass mark (0.2 eV and 25%, with differences under 50% off and 85% right in sign). RPBE met it. Trends between faces are barely tested. No measured case had a halogen, a precursor or a large ligand, or was on Mo or a silicide. That check is of clean faces. Among spectators only two values were checked, water's binding among O on Ru and CO's barrier to burning among O on Rh (with 0.44 of a layer, against the measured 0.5), and the mean absolute error was 0.18 eV (20% of the mean size) in rev-vdW-DF2, 0.33 (37%) in r²SCAN+rVV10, 0.18 (21%) in optB88-vdW and 0.27 (30%) in RPBE. These are too few for a pass."], "members": [{"member": "none", "rev-vdW-DF2": 2.6, "r²SCAN+rVV10": 2.8, "optB88-vdW": 2.6, "RPBE": 2.55}, {"member": "I*, 7 in the cell, or 6.3 a nm²", "note": "Its own record lists doubts. ", "rev-vdW-DF2": 2.21, "r²SCAN+rVV10": 2.43, "optB88-vdW": 2.31, "RPBE": 2.27}], "agreement": {"margin": 0.05, "all methods but RPBE": {"on_each_member's_sign": {"agree": 2, "disagree": 0}, "on_each_pair's_order": {"agree": 1, "disagree": 0}}, "all methods": {"on_each_member's_sign": {"agree": 2, "disagree": 0}, "on_each_pair's_order": {"agree": 1, "disagree": 0}}, "r²SCAN+rVV10 against rev-vdW-DF2": {"on_each_member's_sign": {"agree": 2, "disagree": 0}, "on_each_pair's_order": {"agree": 1, "disagree": 0}, "mean_difference": 0.21, "mean_absolute_difference_as_percent_of_the_mean_size": 8.7, "mean_absolute_difference_in_changes_between_members_as_percent_of_their_mean_size": 5.1}, "optB88-vdW against rev-vdW-DF2": {"on_each_member's_sign": {"agree": 2, "disagree": 0}, "on_each_pair's_order": {"agree": 1, "disagree": 0}, "mean_difference": 0.05, "mean_absolute_difference_as_percent_of_the_mean_size": 2.1, "mean_absolute_difference_in_changes_between_members_as_percent_of_their_mean_size": 25.6}, "RPBE against rev-vdW-DF2": {"on_each_member's_sign": {"agree": 2, "disagree": 0}, "on_each_pair's_order": {"agree": 1, "disagree": 0}, "mean_difference": 0.005, "mean_absolute_difference_as_percent_of_the_mean_size": 2.3, "mean_absolute_difference_in_changes_between_members_as_percent_of_their_mean_size": 28.2}}}]}